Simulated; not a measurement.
{"formula": "TiAu4Al", "space_group": "Cmmm", "property": "optical response and colour of a metal", "method": {"name": "r²SCAN", "program": "dft", "known_error": "In our tests on 21 metals, its reflectance near 633 nm missed the measured one by 4 percentage points in the median, but by 19 to 28 in copper, TiN and AuAl₂, and in an earlier test by 38 in VN."}, "notes": ["The spectrum is that of independent particles, without local fields or spin–orbit coupling. The free electrons' damping isn't calculated, but taken as 0.1 eV. The transitions between bands are smeared by 0.1 eV, and their lifetimes, which would smooth peaks and dips, are left out.", "A reflectance is a flat surface's at normal incidence, and the colour is that of its mirror reflection in daylight. They and ε are means over polarisations. The film is free-standing and has that mean ε, and the sunlight is AM1.5G. The sphere is far smaller than the wavelength, and a value for a range is a mean over photon energy. The dip is the lowest clear local minimum from 390 to 750 nm, and its place is only rough.", "r²SCAN puts the filled d bands of Au too high, so any transitions from them begin too low, in a true metal by some tenths of an eV.", "The lowest plasmon is taken as the first energy at which ε₁ rises through zero with an ε₂ under 2, or under 5 if that zero is sharp. The strongest peak of energy loss can lie far higher. Over 8 eV ε₁ often grazes zero, so the plasmon can be many eV wide, and another zero could have counted. Its energy hasn't been tested against measurement."], "caution": "The crystal's structure or ground state is in some doubt; see the notes after the results.", "structure": {"cell": {"a": 4.81, "b": 8.581, "c": 4.811}, "sites": [["Ti", "2a", 0, 0, 0], ["Au", "4i", 0, 0.3375, 0], ["Au", "4j", 0, 0.1611, 0.5], ["Al", "2c", 0.5, 0, 0.5]], "relaxed_in": "r²SCAN", "starting_structure": "a guess, made by putting other elements into another crystal's structure, and relaxing or resizing it with learned potentials"}, "values": {"unscreened_plasma_energy_of_free_electrons_eV": 3.53, "least_unscreened_plasma_energy_over_polarisations_eV": 3.06, "polarisation_of_plasmon_and_onset": "along c", "lowest_plasmon_eV": 11.23, "interband_onset_eV": null, "reflectance_percent": {"450 nm": 48, "550 nm": 51, "633 nm": 56, "650 nm": 56}, "permittivity_at_633_nm": {"ε1": 2.3, "ε2": 25}, "dip_in_reflectance": {"wavelength_nm": 480, "reflectance_percent": 46}, "interband_ε2": {"0.5 eV": 18, "0.75 eV": 21, "1 eV": 26, "1.25 eV": 26, "1.5 eV": 30, "2 eV": 23, "3 eV": 20, "5 eV": 9.5}, "colour_CIELAB": {"L*": 77, "a*": 3, "b*": 3, "C*": 4}, "sunlight_absorbed_by_an_opaque_piece_percent": 47, "daylight_through_a_10_nm_film_percent": 22, "width_of_hyperbolic_range_eV": 0.0, "absorption_of_a_small_sphere_in_water_um2_per_um3": {"400 to 700 nm": 11, "700 to 1350 nm": 3.6}, "mean_interband_ε2_from_800_to_2500_nm": 24}, "ground_state": {"method": "r²SCAN", "program": "dft", "energy_above_hull_meV_per_atom": 0, "magnetic_order": "none"}, "notes_on_the_results": {"notes": ["The free electrons' plasma energy is 3.53 eV (3.6 along a, 3.1 along b and 3.9 along c). The plasmon is given for light polarised along c, where the crystal conducts best. That polarisation's ε₁ first rises through zero at 0.63 eV, but with an ε₂ of 19 that is too damped to count as a plasmon. The lowest zero that is sharp, or has little loss, is the plasmon at 11.23 eV.", "Up to 8 eV, the mean ε₂ of the transitions between bands has local peaks of 31 at 1.6 eV, 20 at 3.0 eV and 18 at 4.2 eV. For light polarised along c, the ε₂ of the transitions between bands is already over 1 at 0.3 eV, the lowest energy that is looked at, so no onset is given. A clear window, in which it stays under 1 just above the plasmon, is looked for only where the plasmon lies under 5 eV.", "At 633 nm, by axis, ε is 1.8 + 28i along a, −0.44 + 24i along b and 5.4 + 22i along c. Depending on the polarisation, it reflects 58% along a, 57% along b and 52% along c, a contrast of 6 points.", "The absorption of a small sphere of it in water has no strong, clear peak between 0.5 and 5 eV, but rises to 55 μm² per μm³ by 5 eV. The sphere's plasmon needs ε₁ near −3.5 and a small ε₂.", "From 3.13 eV to 3.77 eV, ε₁ is negative for one polarisation and positive for another, and that is the widest of several such stretches. But to count as hyperbolic it has to be larger in size than ε₂ in both, and no such range is 0.05 eV wide. Within that stretch it comes nearest at 3.27 eV, where ε is −1.8 + 17i along a, 2.0 + 19i along b and 1.8 + 19i along c.", "The remaining notes are on the crystal's structure and ground state.", "Learned potentials relaxed some other structures of this formula and put them higher, and DFT didn't calculate them, so one may still be lower."]}, "run_times": {"this_property": ["r²SCAN single point with independent-particle optics (6 atoms, 600 k-points, 300-point k-mesh for the optics, 82 bands, k·p interpolation between the k-points): 69 s on 4 vCPUs (AMD EPYC)."]}}